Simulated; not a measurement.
{"formula": "CmIBr2", "space_group": "C2/m", "property": "refractive index and optical absorption", "method": {"name": "r²SCAN+rVV10 by independent particles, moved to HSE06's gap, without excitons, local fields, phonons or spin–orbit coupling", "program": "dft", "known_error": "We have no test on magnets, and in our tests on 54 other crystals with direct gaps over 1.2 eV, it missed the refractive index measured below the gap by 3% on average."}, "notes": ["Spin–orbit coupling, which is left out, narrows the band gap by an estimated 0.44 eV, and may move the onsets by as much.", "The onsets share the error of HSE06's gap. We have no test on such magnets, and in our tests on four magnetic dioxides of actinides HSE06 missed the measured gap by 0.3 eV on average.", "The remaining notes are on the crystal's structure and ground state.", "Nearly all the compounds of Cm from which the hull is built are copies of like elements' compounds, so a missing competing phase is likelier than usual.", "The gap of a halide in r²SCAN+rVV10 is typically 25 to 35% too narrow, by our tests.", "With spin–orbit coupling a gap in r²SCAN+rVV10 is usually too narrow, so it needn't be nearer the real one than the gap without.", "r²SCAN+rVV10 can choose the wrong magnetic order, or give one to a crystal that really has none."], "values": {"refractive_index_at_long_wavelengths": 1.91, "electronic_permittivity": 3.66, "refractive_index_at_589_nm": 1.96, "refractive_index_at_589_nm_by_polarisation": {"at 21° from c": 1.92, "at 38° from a": 1.97, "along b": 1.99}, "birefringence_at_long_wavelengths": 0.064, "birefringence_at_589_nm": 0.075, "abbe_number": 26, "onset_of_direct_absorption_at_1_per_μm_eV": 4.61, "onset_above_band_gap_eV": 0.42, "onset_of_direct_absorption_at_10_per_μm_eV": 4.77, "direct_absorption_at_589_nm_per_μm": 0, "efficiency_of_an_ideal_solar_cell_0.5_μm_thick_by_direct_absorption_percent": 0.0}, "structure": {"cell": {"a": 7.24, "b": 13.173, "c": 6.9, "beta": 107.42}, "sites": [["Cm", "4g", 0, 0.168, 0], ["I", "4i", 0.2388, 0, 0.2726], ["Br", "8j", 0.2539, 0.1813, 0.7539]], "relaxed_in": "r²SCAN+rVV10", "starting_structure": "a guess, made by putting other elements into another crystal's structure, with its cell estimated from like compounds, by learned potentials and a fit to DFT's volumes"}, "ground_state": {"method": "r²SCAN+rVV10", "program": "dft", "energy_above_hull_meV_per_atom": 41, "magnetic_order": "antiferromagnetic"}, "notes_on_the_results": {"notes": ["Every transition is moved up by 1.37 eV, which makes the least direct gap 4.50 eV, as in HSE06. The band gap in HSE06 is 4.19 eV, and without phonons nothing is absorbed between the two.", "The transition across r²SCAN+rVV10's least direct gap, at Γ, is forbidden or nearly so: its Kane energy 2|p|²/m is under 0.01 eV. The first transition at that point whose mean Kane energy is 1 eV or more lies 1.69 eV higher.", "Some polarisation reaches 1 per μm at 4.56 eV, and at 4.66 eV all of them do, a spread of 0.10 eV. The first polarisation lies at 44° from c and the last at 32° from a, 85° apart.", "Up to 12 eV, the mean ε₂, smoothed by 0.1 eV, has peaks of 1.9 at 4.9 eV, 4.6 at 6.2 eV, 4.4 at 8.1 eV and 5.3 at 9.0 eV.", "In a magnet one shift for all transitions is crude, and those within an ion's own shell, which colour many such crystals, are missing. Local fields would lower the index and the absorption most for light polarised perpendicular to its layers. In our tests on four layered semiconductors, that index less the one within the layers was 0.2 to 0.6 too high, so a large birefringence may be half the real one, and a small one many times too small or of the wrong sign. If p, d or f levels of Cm and I form a band edge, spin–orbit coupling mixes them, which can brighten a weak or forbidden transition, though not one that parity forbids, and can shrink the spread between polarisations. r²SCAN+rVV10 misplaces the f levels of Cm, so the transitions from or to them are unreliable."]}, "run_times": {"this_property": ["HSE06 single point with band energies (8 atoms, 3×3×3 k-mesh, bands at 6 k-points, spin-polarised): 4.0 min on 16 vCPUs (Intel Xeon).", "r²SCAN+rVV10 single point with independent-particle optics, 2 runs (8 atoms, 120 k-points, spin-polarised): 40 s (1 k-point for the optics, 45 empty bands) and 9.2 min (77 empty bands, k·p interpolation between the k-points) on 16 vCPUs.", "Together these used 3.7 vCPU-hours."]}}